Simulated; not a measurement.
{"formula": "Ba3Mn2IrO9", "space_group": "R-3m", "property": "surface energy and band edges", "of": {"face": "(1 0 -1 4)", "terminations": ["half a plane of O, with Mn2O2 at 0.36 Å beneath it as cut", "half a plane of O, with Ba at 1.05 Å beneath it as cut"]}, "method": {"name": "r²SCAN on a slab, with HSE06 for the band edges that are marked so", "program": "dft", "known_error": "Magnets with a gap are untested, and on ten faces of other crystals ionisation energies were on average 0.8 eV too low in r²SCAN and 0.4 eV off in HSE06, and up to 1.7 and 1.1 too low."}, "notes": ["The slab was started in the crystal's magnetic order, and no other was tried at the face.", "The band edges given are the crystal's own.", "The surface stress is rough: in our test on one face of a metal, it went from 0.8 to 1.9 N/m with the mesh and the thickness.", "The moments are sizes, for each element's outermost atoms, however deep those lie. Each is within a sphere whose radius is about 0.4 of its atom's shortest bond, so a change in that bond at the face changes the value by that alone.", "The cut leaves half of one plane on each side, and a face that ends in a whole plane can have very different values.", "The cut breaks 25.5 Ba–O (2.83 to 3.11 Å), 5.5 Mn–O (1.92 to 1.93 Å) and 1.8 Ir–O (2.00 Å) bonds per nm², for the two new faces together.", "The slab's two sides differ, so its energy and stress are their means, and any pair of numbers is in the order of the terminations.", "The slab's atoms weren't shaken in DFT, so any distortion that orders the orbitals at the face may have been missed. In our tests with a U on six faces whose ions have a choice of orbitals, shaking lowered two surface energies, by 12 and 23%.", "The slab is bare and stoichiometric. A learned potential (PET-OMat) chose its cut and starting positions, from which r²SCAN relaxed it, with its middle held. A reconstruction may have been missed.", "The remaining notes are on the crystal's structure and ground state.", "The ground state's band edges weren't searched for again with spin–orbit coupling, so its gap with that may be too wide. The ground state's two gaps alone don't show whether spin–orbit coupling has inverted the bands.", "The magnetic orders were compared without spin–orbit coupling, which is strong on Ir, and can change which is lowest.", "r²SCAN can choose the wrong magnetic order, or give one to a crystal that really has none."], "caution": "Some of these results are doubtful; see the notes after them.", "structure": {"cell": {"a": 5.662, "c": 21.555}, "sites": [["Ba", "3a", 0, 0, 0], ["Ba", "6c", 0, 0, 0.2222], ["Mn", "6c", 0, 0, 0.3796], ["Ir", "3b", 0, 0, 0.5], ["O", "9e", 0.5, 0, 0], ["O", "18h", 0.1506, 0.8494, 0.5624]], "relaxed_in": "r²SCAN", "starting_structure": "a calculated one from the Materials Project", "slab": {"atoms": 150, "thickness_A": 18.1, "surface_cell": {"a": 5.66, "b": 19.43, "gamma": 90.0}}}, "values": {"mean_surface_energy_J_per_m2": 0.94, "ionisation_energy_eV": [5.38, 3.71], "electron_affinity_eV": [5.27, 3.6], "ionisation_energy_hse06_eV": [6.51, 5.01], "electron_affinity_hse06_eV": [5.03, 3.54], "work_function_eV": [5.29, 3.61], "mean_tensile_surface_stress_averaged_over_directions_N_per_m": 0.8, "outer_atoms_move_out_from_slab_middle_A": [{"O": 0.47}, {"O": -0.2}], "moment_within_spheres_of_topmost_atoms_μB": [{"Mn": 1.34, "Ir": 0.53}, {"Mn": 2.43, "Ir": 0.49}], "their_moment_within_spheres_in_the_crystal_μB": [{"Mn": 2.47, "Ir": 0.46}, {"Mn": 2.47, "Ir": 0.46}]}, "ground_state": {"method": "r²SCAN", "program": "dft", "energy_above_hull_meV_per_atom": 29, "magnetic_order": "antiferromagnetic"}, "notes_on_the_results": {"notes": ["Relaxing moves O atoms by up to 1.4 Å, so the values are of a face that has rearranged, and may no longer end as it was cut.", "The slab has no gap. That may be because its faces have states of their own or charge passes between them, but also because its d or f electrons have filled other orbitals than in the crystal, so all its values are doubtful.", "HSE06 was run on a mesh that is coarse for a slab with no gap, so its band edges are less sure.", "HSE06 changes the step in potential across the face by 0.4 eV, far more than usual, so its band edges are less sure.", "In r²SCAN+U (U = 1.7 eV on Mn) the crystal has a gap of 0.25 eV. Here it's relaxed and cut without the U, which our slabs keep only for closed shells, or for magnets with a clear gap. The slab's d or f electrons may still have settled in other orbitals than the crystal's, which isn't checked directly.", "The values leave out spin–orbit coupling, which takes the crystal's gap from 0.11 to 0.07 eV, and can move both band edges. If it inverts the bands, the real face may have states that cross the gap.", "Another cut of this face gives 0.99 J/m², as the mean of its two sides.", "The remaining notes are on the crystal's structure and ground state.", "Without a U, the gap in r²SCAN of a compound with moments on an open d shell can be several times too narrow."]}, "run_times": {"this_property": ["The learned potential PET-OMat, first guess at the structure, which DFT may not use (30 atoms): 11 s on 4 vCPUs (AMD EPYC).", "The learned potential PET-OMat, screening and relaxations of candidate slabs, 4 runs: from 2.6 min (at most 96 atoms, 1 face) to 6.6 min (at most 200 atoms, 6 faces) on 16 vCPUs, summing to 18 min.", "r²SCAN single point, 24 runs (spin-polarised): from 17 s (30 atoms, 100 k-points) to 30 min (150 atoms, 40 k-points, cell with vacuum) on 16 vCPUs, summing to 3.5 h.", "r²SCAN single point, 4 runs (150 atoms, spin-polarised, cell with vacuum): from 7.7 min to 30 min (both of those: 30 k-points) on 32 vCPUs, summing to 75 min.", "r²SCAN single point (30 atoms, 16 k-points, spin-polarised, cell with vacuum): 61 s on 4 vCPUs (Intel Xeon).", "r²SCAN relaxation in a fixed cell, 12 runs (spin-polarised, cell with vacuum): from 50 s (30 atoms, 16 k-points, 7 steps) to 20 min (150 atoms, 21 k-points, 6 steps) on 16 vCPUs (Intel Xeon), summing to 1.7 h.", "r²SCAN relaxation in a fixed cell, 2 runs (150 atoms, 14 k-points, spin-polarised, cell with vacuum): 23 min (7 steps) and 27 min (11 steps) on 32 vCPUs (Intel Xeon).", "r²SCAN single point with band energies, 2 runs (spin-polarised): 13 s (30 atoms, 50 k-points, bands at 1 k-point) and 27 min (150 atoms, 10 k-points, bands at 18 k-points, cell with vacuum) on 16 vCPUs (Intel Xeon).", "r²SCAN single point with band energies (30 atoms, 25 k-points, bands at 1 k-point, spin-polarised): 42 s on 4 vCPUs (Intel Xeon).", "HSE06 single point with band energies (30 atoms, 25 k-points, bands at 2 k-points, spin-polarised): 2.2 min on 16 vCPUs (Intel Xeon).", "HSE06 single point, 3 runs (spin-polarised, cell with vacuum): from 5.8 min (30 atoms, 16 k-points) to 52 min (90 atoms, 8 k-points) on 16 vCPUs (Intel Xeon), summing to 97 min.", "HSE06 single point, 2 runs (90 atoms, 8 k-points, spin-polarised, cell with vacuum): 32 to 36 min each on 32 vCPUs (Intel Xeon).", "Together these used 226 vCPU-hours.", "These runs were for 5 cuts of its faces together."]}}